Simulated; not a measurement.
{"formula": "Tb8CoGa3", "space_group": "P6_3mc", "property": "a calculation that gave no result", "of": {"calculation": "the vibrations' shifts with pressure"}, "method": {"name": "the vibrations' shifts with pressure, for the crystal as relaxed in r²SCAN", "program": "our DFT code"}, "notes": ["The remaining notes are on the crystal's structure and ground state.", "Tb is calculated as trivalent, with its 4f electrons held in the core, so their moment and levels are left out. Its PAW file is pslibrary's, regenerated with an added f projector that was set by agreement with VASP.", "r²SCAN can choose the wrong magnetic order, or give one to a crystal that really has none."], "caution": "The crystal's structure or ground state is in some doubt; see the notes after the results.", "structure": {"cell": {"a": 10.008, "c": 6.937}, "sites": [["Tb", "2a", 0, 0, 0], ["Tb", "2b", "1/3", "2/3", 0.0994], ["Tb", "6c", 0.1722, 0.8278, 0.7802], ["Tb", "6c", 0.4631, 0.5369, 0.4802], ["Co", "2b", "1/3", "2/3", 0.7132], ["Ga", "6c", 0.1639, 0.8361, 0.2294]], "relaxed_in": "r²SCAN", "starting_structure": "a calculated one from the Materials Project"}, "ground_state": {"method": "r²SCAN", "program": "our DFT code", "energy_above_hull_meV_per_atom": 0, "magnetic_order_without_4f_moments": "antiferromagnetic", "kind_of_order_is_decided_in_this_method": false}, "notes_on_the_results": {"notes": ["It was stopped before it finished.", "The remaining notes are on the crystal's structure and ground state.", "The magnetic order is undecided, since the lowest states are too close to rank with confidence. DFT often gives a metal weak moments, outside its 4f shells, that the real one lacks, so this one's may not be real.", "Calculated moments can open a gap as narrow as this crystal's in one that is really a metal, as r²SCAN's do in TaSe₂, though a real gap may also be wider."]}, "run_times": {"this_calculation": ["Our DFT code, r²SCAN relaxation in a fixed cell, 5 runs (48 atoms, 100 k-points, spin-polarised): from 3.8 min (1 step) to 9.3 min (5 steps) on 16 vCPUs (AMD EPYC), summing to 33 min.", "Our DFT code, r²SCAN finite-difference Γ-point phonons with their ground state, unfinished (48 atoms, 100 k-points, spin-polarised): 5.6 h on 32 vCPUs (Intel Xeon).", "Together these used 189 vCPU-hours."]}}